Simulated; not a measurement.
{"formula": "K2Zn3SnP4", "space_group": "Cm", "property": "Bader charges", "method": {"name": "r²SCAN, with Bader's analysis of the density", "program": "our DFT code", "known_error": "In our tests on over 100 crystals, our DFT code's and VASP's mean charges of an element differed by 0.01 e in the median, and by about 0.3 e at most, in perchlorates, where our DFT code's match a calculation with all the electrons."}, "notes": ["Sites are numbered by element in the order of the structure's list, and are given only where an element's atoms differ by 0.05 e or more.", "A Bader charge is not an oxidation state: in a salt it's usually smaller, and in an alloy it also counts how the atoms share the space.", "Our own script averages the atoms' charges, and gives any maximum of the density on a bond between two like atoms of a non-metal or metalloid to those atoms.", "The values leave out spin–orbit coupling."], "caution": "The crystal's structure or ground state is in some doubt; see the notes after the results.", "values": {"mean_charges_e": {"K": 0.78, "Zn": 0.63, "Sn": 0.98, "P": -1.1}, "charges_of_unlike_sites_e": {"Zn1": 0.59, "Zn2": 0.66, "Zn3": 0.63, "P1": -1.14, "P2": -1.07, "P3": -1.09, "P4": -1.11}, "mean_basin_volumes_Å3": {"K": 21.3, "Zn": 15.4, "Sn": 21.7, "P": 29.8}}, "structure": {"cell": {"a": 17.607, "b": 4.052, "c": 7.01, "beta": 113.31}, "sites": [["K", "2a", 0, 0, 0], ["K", "2a", 0.4927, 0, 0.5], ["Zn", "2a", 0.1599, 0, 0.82], ["Zn", "2a", 0.2923, 0, 0.6175], ["Zn", "2a", 0.6685, 0, 0.3533], ["Sn", "2a", 0.804, 0, 0.1464], ["P", "2a", 0.1373, 0, 0.4731], ["P", "2a", 0.3543, 0, 0.0051], ["P", "2a", 0.6469, 0, 0.9861], ["P", "2a", 0.8482, 0, 0.5329]], "relaxed_in": "r²SCAN", "starting_structure": "a calculated one, made by putting other elements into a structure from the Materials Project or the Crystallography Open Database and relaxing it with the learned potential PET-OMat"}, "ground_state": {"method": "r²SCAN", "program": "our DFT code", "energy_above_hull_meV_per_atom": 10, "magnetic_order": "none"}, "notes_on_the_results": {"notes": ["The remaining notes are on the crystal's structure and ground state.", "In r²SCAN, a gap as narrow as this crystal's is often half the real one, or less."]}, "run_times": {"this_property": ["Our DFT code, r²SCAN single point with Bader charges (10 atoms, 200 k-points): 78 s on 4 vCPUs (Intel Xeon)."]}}